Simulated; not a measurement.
{"formula": "Ca2MnPd7P3", "space_group": "I-4m2", "property": "altermagnetism and spin splitting", "method": {"name": "r²SCAN", "program": "dft", "known_error": "Its classing of a given order agreed with a second analysis for all 137 antiferromagnets in our tests, so it is as sure as the calculated order and structure."}, "notes": ["These values belong to the calculated collinear order, which may well not be the real one, and another order would have others.", "The remaining notes are on the crystal's structure and ground state.", "r²SCAN can give a metal moments that are too large, or that the real one lacks, and can choose the wrong order."], "caution": "The crystal's structure or ground state is in some doubt; see the notes after the results.", "values": {"is_altermagnet": false, "largest_spin_moment_within_a_sphere_μB": 4.33}, "structure": {"cell": {"a": 4.084, "c": 26.231}, "sites": [["Ca", "4e", 0, 0, 0.1642], ["Mn", "2a", 0, 0, 0], ["Pd", "2b", 0, 0, 0.5], ["Pd", "4e", 0, 0, 0.2907], ["Pd", "4f", 0, 0.5, 0.0717], ["Pd", "4f", 0, 0.5, 0.5727], ["P", "2c", 0, 0.5, 0.25], ["P", "4e", 0, 0, 0.3793]], "relaxed_in": "r²SCAN", "starting_structure": "a calculated one, made by putting other elements into a structure from the Materials Project or the Crystallography Open Database and relaxing it with the learned potential PET-OMat"}, "ground_state": {"method": "r²SCAN", "program": "dft", "energy_above_hull_meV_per_atom": 0, "magnetic_order": "antiferromagnetic", "kind_of_order_is_decided_in_this_method": false}, "notes_on_the_results": {"notes": ["In the calculated order, spins are parallel out to 12.92 Å, and opposed in all of the Mn–Mn pairs at 13.43 Å and in all at 14.62 Å. The real crystal's pattern can be another.", "It isn't an altermagnet, since a translation takes one spin's atoms to the other's, which makes the two spins' bands the same at every k-point. None of the orders that were searched is one.", "The remaining notes are on the crystal's structure and ground state.", "The magnetic order is undecided, since the lowest states are too close to rank with confidence."]}}